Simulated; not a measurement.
{"formula": "La2RuAu", "space_group": "Amm2", "property": "optical response and colour of a metal", "method": {"name": "r²SCAN", "program": "dft", "known_error": "In our tests on 21 metals, its reflectance near 633 nm missed the measured one by 4 percentage points in the median, but by 19 to 28 in copper, TiN and AuAl₂, and in an earlier test by 38 in VN."}, "notes": ["The spectrum is that of independent particles, without local fields or spin–orbit coupling. The free electrons' damping isn't calculated, but taken as 0.1 eV. The transitions between bands are smeared by 0.1 eV, and their lifetimes, which would smooth peaks and dips, are left out.", "A reflectance is a flat surface's at normal incidence, and the colour is that of its mirror reflection in daylight. They and ε are means over polarisations. The film is free-standing and has that mean ε, and the sunlight is AM1.5G. The sphere is far smaller than the wavelength, and a value for a range is a mean over photon energy.", "r²SCAN puts the filled d bands of Au too high, so any transitions from them begin too low, in a true metal by some tenths of an eV. r²SCAN misplaces the f levels of La, so the transitions from or to them are unreliable.", "The lowest plasmon is taken as the first energy at which ε₁ rises through zero with an ε₂ under 2, or under 5 if that zero is sharp. The strongest peak of energy loss can lie far higher. Over 8 eV ε₁ often grazes zero, so the plasmon can be many eV wide, and another zero could have counted. Its energy hasn't been tested against measurement."], "values": {"unscreened_plasma_energy_of_free_electrons_eV": 3.53, "polarisation_of_plasmon_and_onset": "none, as they are those of the mean ε", "lowest_plasmon_eV": 11.39, "interband_onset_eV": null, "reflectance_percent": {"450 nm": 53, "550 nm": 53, "633 nm": 52, "650 nm": 53}, "permittivity_at_633_nm": {"ε1": 0.32, "ε2": 18}, "interband_ε2": {"0.5 eV": 28, "0.75 eV": 34, "1 eV": 44, "1.25 eV": 35, "1.5 eV": 26, "2 eV": 18, "3 eV": 13, "5 eV": 7.4}, "colour_CIELAB": {"L*": 78, "a*": -1, "b*": 0, "C*": 1}, "sunlight_absorbed_by_an_opaque_piece_percent": 43, "daylight_through_a_10_nm_film_percent": 24, "width_of_hyperbolic_range_eV": 0.0, "absorption_of_a_small_sphere_in_water_um2_per_um3": {"400 to 700 nm": 16, "700 to 1350 nm": 4.9}, "mean_interband_ε2_from_800_to_2500_nm": 35}, "structure": {"cell": {"a": 4.4, "b": 4.203, "c": 11.117}, "sites": [["La", "2a", 0, 0, 0], ["La", "2b", 0.5, 0, 0.2969], ["Ru", "2a", 0, 0, 0.7882], ["Au", "2b", 0.5, 0, 0.5878]], "relaxed_in": "r²SCAN", "starting_structure": "a calculated one from the Open Quantum Materials Database"}, "ground_state": {"method": "r²SCAN", "program": "dft", "energy_above_hull_meV_per_atom": 3, "magnetic_order": "none"}, "notes_on_the_results": {"notes": ["The free electrons' plasma energy is 3.53 eV (3.5 along a, 3.6 along b and 3.5 along c). The mean ε₁ first rises through zero at 0.55 eV, but with an ε₂ of 33 that is too damped to count as a plasmon. The lowest zero that is sharp, or has little loss, is the plasmon at 11.39 eV.", "Up to 8 eV, the mean ε₂ of the transitions between bands has a local peak of 47 at 0.9 eV. It is already over 1 at 0.3 eV, the lowest energy that is looked at, so no onset is given. A clear window, in which it stays under 1 just above the plasmon, is looked for only where the plasmon lies under 5 eV.", "At 633 nm, by axis, ε is 1.7 + 15i along a, −2.7 + 17i along b and 1.9 + 22i along c. Depending on the polarisation, it reflects 47% along a, 54% along b and 54% along c, a contrast of 7 points.", "The absorption of a small sphere of it in water has no strong, clear peak between 0.5 and 5 eV, but rises to 65 μm² per μm³ by 5 eV. The sphere's plasmon needs ε₁ near −3.5 and a small ε₂.", "From 0.93 eV to 2.53 eV, ε₁ is negative for one polarisation and positive for another, and that is the widest of several such stretches. But to count as hyperbolic it has to be larger in size than ε₂ in both, and no such range is 0.05 eV wide. Within that stretch it comes nearest at 1.23 eV, where ε is −7.6 + 36i along a, 1.6 + 38i along b and 7.2 + 34i along c."]}, "run_times": {"this_property": ["r²SCAN single point with independent-particle optics (4 atoms, 560 k-points, 58 empty bands, k·p interpolation between the k-points): 34 min on 4 vCPUs (AMD EPYC)."]}}